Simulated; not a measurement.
{"formula": "Zr2Ni17", "space_group": "R-3m", "property": "plasma frequency and Fermi velocity", "method": {"name": "r²SCAN", "program": "The DFT code and BoltzTraP2 26.3.1", "known_error": "In our tests on 28 metals, its plasma frequencies missed the measured ones by 13% in the median and were mostly too high, most of all in the magnets Fe and FeSn, at 1.7 and 2.6 times the measured."}, "notes": ["BoltzTraP2 interpolated the bands from 2128 irreducible k-points. The sums over the Fermi surface are at 300 K, without spin–orbit coupling. The plasma frequency is Drude's, unscreened. All electrons are taken to have one mean free path λ, which isn't calculated. Correlations that make electrons heavier are left out.", "These are the figures of the magnetic order that is given, and can change much with that order.", "The remaining notes are on the crystal's structure and ground state.", "r²SCAN can give a metal moments that are too large, or that the real one lacks, and can choose the wrong order."], "values": {"plasma_frequency_eV": 3.09, "rms_fermi_velocity_1e5_m_per_s": 2.03, "resistivity_times_mean_free_path_1e-16_ohm_m2": 13.2, "lowest_plasma_frequency_eV": 3.07, "highest_plasma_frequency_eV": 3.1, "resistivity_times_mean_free_path_along_best_axis_1e-16_ohm_m2": 13.1, "resistivity_times_mean_free_path_along_worst_axis_1e-16_ohm_m2": 13.3, "spin_polarisation_of_current_percent": 34}, "structure": {"cell": {"a": 8.081, "c": 11.826}, "sites": [["Zr", "6c", 0, 0, 0.3372], ["Ni", "6c", 0, 0, 0.1006], ["Ni", "9d", 0.5, 0, 0.5], ["Ni", "18f", 0.3023, 0, 0], ["Ni", "18h", 0.1647, 0.8353, 0.4875]], "relaxed_in": "r²SCAN", "starting_structure": "a calculated one from the Alexandria database"}, "ground_state": {"method": "r²SCAN", "program": "dft", "energy_above_hull_meV_per_atom": 44, "magnetic_order": "ferromagnetic"}, "notes_on_the_results": {"notes": ["The plasma frequency is 3.10 eV in the ab plane and 3.07 along c, with a root mean square of 3.09.", "The resistivity times λ is 13.1 × 10⁻¹⁶ Ω m² in the ab plane and 13.3 along c, with a harmonic mean of 13.2.", "The mean plasma frequency is 2.53 eV for the majority spin and 1.77 eV for the minority spin, which add in squares. In these sums the two spins have 0.20 and 0.84 states per eV and atom, with root-mean-square velocities of 3.84 and 1.29 × 10⁵ m/s. With one relaxation time, the current's spin polarisation is 34%, in favour of the majority spin."]}, "run_times": {"this_property": ["r²SCAN single point with band energies, 25 runs (19 atoms, 432 k-points, spin-polarised): from 46 s (bands at 236 k-points) to 2.4 min (bands at 160 k-points) on 16 vCPUs, summing to 39 min.", "BoltzTraP2, band interpolation and Boltzmann transport, 5 runs (19 atoms, 28 bands): from 8 s (50 irreducible k-points) to 47 s (2,128 irreducible k-points) on 4 vCPUs (Intel Xeon), summing to 88 s.", "Together these used 11 vCPU-hours."]}}